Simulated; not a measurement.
{"formula": "ScFeSi2", "space_group": "Cmce", "property": "orbital make-up of the electronic states", "method": {"name": "r²SCAN, with Löwdin's projections of the states", "program": "our DFT code", "known_error": "In our tests on 61 crystals, our DFT code and VASP agreed within 0.05 eV on a centre and 1 point on a share nine times in ten, but another choice of orbitals often changes a share by 10 to 60% of itself, and typically moves a centre by 0.1 eV, or by 0.3 for an early metal's d and 0.7 for a metal's p."}, "notes": ["Our DFT code projects the states on free atoms' orbitals, made orthogonal by Löwdin's method, and our own script averages over energy, so counts and shares are approximate.", "A shell's centre is the mean energy of the middle 80% of its filled states, over all its element's atoms, and its marks are the means around their 10% and 90% points. Its count includes its share of the bonds, so a formally empty shell has one too.", "Energies are from the Fermi level, and states are counted down to −12 eV, or −17 for Sc 3d and Si 3p. A shell may have gaps between its marks, so its centre is a mean and needn't be a level. Weight in a distant band can pull a mark far out, and the centre too.", "Densities of states are of both spins, and are converged to about 5%, except beside narrow peaks and in dips. Those at the Fermi level are averaged over about 0.1 eV, so beside a steep edge they take in its tail.", "The rest of the states lies in shells that aren't named, such as most elements' outer s, or in no orbital, as between the atoms. Most metals' empty p shells aren't projected on, so their neighbours' counts and shares take in part of that weight.", "The d shell of Sc is wide enough to take in part of the neighbours' states, so its weight in the filled states and at the Fermi level can be too high.", "The remaining notes are on the crystal's structure and ground state.", "r²SCAN puts the magnetic metals Cr, Fe and Co too low in energy beside many of their compounds, so one that has been made can seem unstable, most of all where that element is among its competing phases.", "r²SCAN can give a metal moments that are too large, or that the real one lacks, and can choose the wrong order."], "caution": "The crystal's structure or ground state is in some doubt; see the notes after the results.", "values": {"filled_shells": {"Sc 3d": {"electrons_per_atom": 2.1, "centre_eV": -2.4, "lower_mark_eV": -6.8, "upper_mark_eV": -0.5}, "Fe 3d": {"electrons_per_atom": 7.0, "centre_eV": -2.36, "lower_mark_eV": -4.5, "upper_mark_eV": -0.8}, "Si 3p": {"electrons_per_atom": 2.9, "centre_eV": -3.85, "lower_mark_eV": -8.3, "upper_mark_eV": -1.2}}, "states_at_the_fermi_level_per_eV_per_atom": 0.4, "mean_states_per_eV_per_atom_in_ranges_from_the_fermi_level": {"−1.5 to 0 eV": 0.58, "−0.3 to 0 eV": 0.42, "0 to 0.3 eV": 0.41, "0 to 1.5 eV": 0.57}, "shares_at_the_fermi_level_percent": {"Fe 3d": 44, "Sc 3d": 28, "Si 3p": 21, "the rest": 8}, "states_at_the_fermi_level_per_eV_per_atom_of_its_element": {"Sc 3d": 0.44, "Fe 3d": 0.69, "Si 3p": 0.17}}, "structure": {"cell": {"a": 5.02, "b": 18.868, "c": 14.258}, "sites": [["Sc", "8f", 0, 0.0324, 0.1772], ["Sc", "8f", 0, 0.1226, 0.914], ["Sc", "8f", 0, 0.204, 0.6814], ["Fe", "8c", 0.25, 0.25, 0], ["Fe", "8e", 0.25, 0.1605, 0.25], ["Fe", "8f", 0, 0.0406, 0.6229], ["Si", "8d", 0.2465, 0, 0], ["Si", "8e", 0.25, 0.4145, 0.25], ["Si", "8f", 0, 0.0862, 0.358], ["Si", "8f", 0, 0.1388, 0.5077], ["Si", "8f", 0, 0.1659, 0.0996], ["Si", "8f", 0, 0.2363, 0.3563]], "relaxed_in": "r²SCAN", "starting_structure": "a calculated one from the Materials Project"}, "ground_state": {"method": "r²SCAN", "program": "our DFT code", "energy_above_hull_meV_per_atom": 32, "magnetic_order": "ferrimagnetic", "kind_of_order_is_decided_in_this_method": false}, "notes_on_the_results": {"notes": ["Within 1.5 eV of the Fermi level the density of states, per eV and atom and averaged over about 0.1 eV, is highest (0.84) at −1.25 eV. Within 1.5 eV of the Fermi level it is lowest (0.39) at −0.05 eV.", "The remaining notes are on the crystal's structure and ground state.", "The magnetic order is undecided, since the lowest states are too close to rank with confidence."]}, "run_times": {"this_property": ["Our DFT code, r²SCAN single point with density of states (48 atoms, 192 k-points, 980-point k-mesh for the density of states, spin-polarised): 17 min on 16 vCPUs (AMD EPYC)."]}}